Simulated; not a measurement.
{"formula": "Ca5Ga6O14", "space_group": "Cmc2_1", "property": "point defect", "of": {"defect": "interstitial Ca"}, "method": {"name": "r²SCAN supercell at one k-point, searched from several starting structures in PBEsol, corrected for its size, and set against HSE06's band edges", "program": "VASP 6.6.1, with our DFT code for the band edges and the permittivity, and pydefect 0.10.1 for the correction", "known_error": "This sort of defect wasn't checked systematically, but donors' levels deeper than 0.1 eV were 0.4 eV from measured ones on average, and anion vacancies' 0.6 eV; formation energies were 0.5 eV off for Schottky and Frenkel pairs, nearly all in halides, and a like calculation of neutral oxygen vacancies was 0.8 eV off."}, "notes": ["Charges from +2 to 0 were calculated, in a supercell of 100 atoms whose images lie 11.3 Å apart. There, at one mean-value k-point, away from Γ, VASP relaxed seven defect structures with PBEsol, and then, with r²SCAN, the best at each charge that the defect held. A relaxation stops, often at its first step in the second functional, once it is predicted to gain under 4 meV more in the first or 8 meV in the second, and that gain is counted. One that runs out of steps may have up to 50 meV left. The size correction (after Kumagai and Oba) uses a static permittivity of 7.8 to 11.8 by axis.", "Only its likeliest places were calculated, so a lower one may have been missed. Only the nearest neighbours are listed, so longer bonds may be left out. HSE06 often makes so wide a gap too narrow, by a few tenths of an eV or, in the widest, by over 2 eV, so levels may lie further from one edge or both than is given, and one just inside the true gap may be missed. The edges' error also passes into the formation energies of charged states, and of those with a shallow or localised carrier.", "The remaining notes are on the crystal's structure and ground state.", "The gap in r²SCAN is typically 20 to 30% too narrow, by our tests."], "caution": "Some of these results are doubtful; see the notes after them.", "values": {"host_band_gap_eV": 4.91, "stable_charges": [2, 0], "further_charges_may_be_stable": true, "transition_levels": [{"charges": "+2/0", "above_valence_band_eV": 4.24, "below_conduction_band_eV": 0.67}], "formation_energy_with_fermi_level_at_valence_band_top_eV": {"+2": -4.61, "0": 3.87}, "formation_energy_with_fermi_level_in_mid_gap_eV": 0.3, "growth_for_these_energies": {"favours_the_defect": "most", "chemical_potentials_from_elements_at_0_K_eV": {"Ca": -2.8}, "in_equilibrium_with": ["elemental Ga", "solid CaO from the Materials Project"]}, "opposite_growth": {"chemical_potentials_from_elements_at_0_K_eV": {"Ca": -5.34}, "in_equilibrium_with": ["O₂ gas at 1000 K and 1 bar", "solid Ca₃Ga₄O₉ from the Materials Project"], "adds_to_formation_energy_eV": 2.53}}, "structure": {"cell": {"a": 11.49, "b": 11.269, "c": 10.473}, "sites": [["Ca", "4a", 0, 0.0268, 0], ["Ca", "8b", 0.1427, 0.316, 0.0452], ["Ca", "8b", 0.1586, 0.3999, 0.4974], ["Ga", "4a", 0, 0.1997, 0.3049], ["Ga", "4a", 0, 0.4997, 0.2799], ["Ga", "8b", 0.1437, 0.1453, 0.7371], ["Ga", "8b", 0.244, 0.097, 0.2687], ["O", "4a", 0, 0.1129, 0.6723], ["O", "4a", 0, 0.2005, 0.1314], ["O", "4a", 0, 0.3534, 0.3672], ["O", "4a", 0, 0.4884, 0.1082], ["O", "8b", 0.1253, 0.1245, 0.3794], ["O", "8b", 0.1263, 0.4342, 0.8665], ["O", "8b", 0.1608, 0.1494, 0.9096], ["O", "8b", 0.2138, 0.2781, 0.6626], ["O", "8b", 0.2346, 0.028, 0.654]], "relaxed_in": "r²SCAN", "starting_structure": "a calculated one from the Materials Project"}, "ground_state": {"method": "r²SCAN", "program": "our DFT code", "energy_above_hull_meV_per_atom": 2, "magnetic_order": "none"}, "notes_on_the_results": {"notes": ["Aligned by the mean electrostatic potential, HSE06's valence-band top lies 0.76 eV below r²SCAN's, and its conduction-band bottom 0.34 eV above r²SCAN's, whose gap is 3.81 eV with the supercell's settings. Unless it is said below, a deep level stays put while those edges move, so its depth changes by that edge's shift.", "The level (+2/0) is where those two charges cross, but the charge +1 may be stable between them, since the search for a trapped electron found only one that has at most a quarter of its orbital on any one atom, and whose depth this method can't give. Such a carrier can still be a small polaron that one atom shares with its neighbours. By r²SCAN or r²SCAN+rVV10, with the self-interaction taken out, most that we examined had over two thirds of their orbital on seven atoms. The charge of 0 may not be stable at all, since the state at a charge of +1 may lie lower.", "At a charge of +2, it has 5 O at 2.22 to 2.46 Å. At a charge of 0, it has 4 O at 2.16 to 2.39 Å, and one O atom has moved 1.1 Å towards it.", "These energies put the crystal 2 meV per atom above its competing phases of other formulas, which is within the functional's error, so it is taken as level with them, which narrows the chemical potentials' range or fixes them. From its element at 0 K, whatever else that would form, it costs 2.80 eV less.", "No run was made at a negative charge, since the search stops where PBEsol shows no level of the defect's own for more electrons, so such a state isn't ruled out.", "These further numbers aren't settled. A state at a charge of +1 isn't counted, since a carrier might trap itself more deeply. If it is counted, then by r²SCAN's own states, at +2, +1 and 0, the metastable (+2/+1) lies 0.44 eV below the conduction-band bottom. At a charge of +1 the search for a trapped electron found one that is bound by 0.75 eV, but only 23% of it lies on its leading atom. The distortion that traps the electron costs 2.07 eV, so that its light would peak at 2.09 eV.", "O₂ is taken as no richer than at 1000 K and 1 bar, and all else is at 0 K. With the Fermi level less than 2.31 eV above the valence-band top its energy is below zero, so it would form until it had pushed the Fermi level back."]}, "run_times": {"this_property": ["Our DFT code, r²SCAN single point (50 atoms, 16 k-points): 30 s on 4 vCPUs (AMD EPYC).", "Our DFT code, HSE06 single point with band energies (50 atoms, 8 k-points, bands at 1 k-point): 5.7 min on 16 vCPUs (AMD EPYC).", "Our DFT code, r²SCAN single point with band energies (50 atoms, 32 k-points, bands at 4 k-points): 14 s on 16 vCPUs (AMD EPYC).", "Our DFT code, r²SCAN DFPT Γ-point phonons, permittivity and Born charges with their ground state (50 atoms, 16 k-points, further k-points of its own for the field's response): 5.0 min on 16 vCPUs (AMD EPYC).", "pydefect, finite-size charge corrections, 13 runs: 2 to 5 s each on 4 vCPUs, summing to 35 s.", "Its runs, timed or not, include those on the perfect crystal, and any on an element, but not those behind its hull of competing phases."]}}